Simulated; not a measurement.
{"formula": "Sr0.5Ba0.5WO4", "space_group": "I4_1/a", "property": "random alloy", "of": {"alloy": "Sr1-xBaxWO4", "x": 0.5}, "method": {"name": "r²SCAN on a special quasirandom cell of 120 atoms, at 0 K and without the entropy of mixing; the gap is HSE06's without spin–orbit coupling, self-consistent on one k-point, plus what a dense mesh adds in the end members, and with degenerate band edges averaged", "program": "The DFT code, and icet 4.0 for the arrangement", "known_error": "In our tests on 35 oxides of early transition metals to which it gave over 4 eV, HSE06's gap was always wider than the measured one, mostly an edge of absorption, by 1.0 eV on average; in 15 alloys, mostly of tetrahedral semiconductors, its bowing was 0.2 eV off on average."}, "notes": ["A point with no name holds a band edge of an end member, and in the alloy may lie on a valley's slope.", "The gap with spin–orbit coupling is HSE06's, less the 0.05 eV that the coupling takes from the end members' gaps in r²SCAN, in proportion.", "In our tests two codes' mixing energies differed by up to 1.3 meV per atom, which here would be 0.03 eV in the interaction parameter.", "The distances are means over each shared site's 8 nearest atoms.", "The formation energy is relative to bcc Ba, fcc Sr (ferromagnetic in r²SCAN, unlike the real metal; the moments lower it by about 8 meV per atom), bcc W and O₂ molecules.", "Our list of phases has no other structure of this formula, so none was compared.", "Coordinates of k are in the reciprocal axes of the conventional cell."], "caution": "Some of these results are doubtful; see the notes after them.", "values": {"band_gap_eV": 6.22, "band_gap_with_spin_orbit_eV": 6.17, "gap_type": null, "valence_top_at": "Γ", "conduction_bottom_at": "Γ", "gaps_to_the_conduction_edge_at_other_points_eV": {"zone-boundary point k = (0, 0, 1)": 6.26, "near k = (0.36, 0.54, 0)": 6.38, "near k = (0.3, 0.06, 1)": 6.48}, "bowing_at_this_x_eV": 0.04, "end_members_gaps_in_this_structure_eV": {"SrWO4": 6.07, "BaWO4": 6.34}, "mixing_energy_meV_per_atom": 7.0, "interaction_parameter_eV_per_shared_site": 0.169, "formation_energy_eV_per_atom": -2.876, "density_g_per_cm3": 6.34, "volume_Å3_per_atom": 15.74, "volume_above_vegards_law_percent": 0.1, "mean_nearest_neighbour_distances_Å": {"Sr–O": 2.63, "Ba–O": 2.74}}, "structure": {"origin_choice": 2, "cell": {"a": 5.537, "c": 12.32}, "sites": [[{"Sr": 0.5, "Ba": 0.5}, "4a", 0, 0.25, 0.125], ["W", "4b", 0, 0.25, 0.625], ["O", "16f", 0.1331, 0.0176, 0.7055]], "relaxed_in": "r²SCAN", "starting_structure": "one between the relaxed SrWO4 and BaWO4, both begun in the structure of SrWO4, which is a calculated one from the Materials Project"}, "ground_state": {"method": "r²SCAN", "program": "dft", "energy_above_hull_meV_per_atom": 7}, "notes_on_the_results": {"notes": ["The direct and indirect gaps are too close to tell which is the smaller.", "The structure is the supercell's average, in SrWO4's symmetry, and the atoms lie up to 0.17 Å from its sites. A learned potential took the relaxation's first steps, and DFT finished it."]}, "run_times": {"this_property": ["r²SCAN single point, 7 runs (12 atoms): from 3 s (32 k-points) to 10 s (80 k-points) on 4 vCPUs (AMD EPYC), summing to 52 s.", "r²SCAN relaxation, 2 runs (12 atoms, 5 steps): 6 s (75 k-points) and 9 s (4×4×4 k-mesh) on 4 vCPUs (AMD EPYC).", "r²SCAN relaxation (120 atoms, 2×2×2 k-mesh, 4 steps): 1.8 min on 16 vCPUs (AMD EPYC).", "r²SCAN single point with band energies, 6 runs (12 atoms): from 6 s (75 k-points, bands at 3 k-points) to 12 s (75 k-points, bands at 49 k-points) on 4 vCPUs (AMD EPYC), summing to 50 s.", "r²SCAN single point with band energies (120 atoms, 1 k-point, bands at 8 k-points): 58 s on 16 vCPUs (AMD EPYC).", "r²SCAN+SOC single point with band energies, 3 runs (12 atoms): from 7 s (32 k-points, bands at 6 k-points) to 13 s (10 k-points, bands at 4 k-points) on 4 vCPUs (AMD EPYC), summing to 31 s.", "The learned potential PET-MAD, first guess at the structure, which DFT may not use (12 atoms): 15 s on 4 vCPUs (AMD EPYC).", "The learned potential PET-MAD, relaxations of the shaken end members, with the choice of their supercell (120 atoms): 71 s on 4 vCPUs (AMD EPYC).", "HSE06 single point with band energies, 4 runs (12 atoms, bands at 4 k-points): from 11 s (32 k-points) to 19 s (10 k-points) on 16 vCPUs (AMD EPYC), summing to 60 s.", "icet and the learned potential PET-MAD, search for a special quasirandom structure, and its relaxation to start DFT from (120 atoms): 92 s on 4 vCPUs (AMD EPYC).", "HSE06 single point with unfolded bands (120 atoms, 1 k-point, bands at 4 k-points): 63 min on 16 vCPUs (AMD EPYC).", "Together these used 18 vCPU-hours.", "Of these, the runs added for a random alloy's supercell (methods run: r²SCAN, a learned potential, HSE06, r²SCAN+SOC) used 18 vCPU-hours.", "A calculation may also rest on runs that weren't added for it.", "Its runs, timed or not, include those on its pure end members."]}}